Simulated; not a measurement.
{"formula": "Zr5Zn3", "space_group": "P4/mmm", "property": "plasma frequency and Fermi velocity", "method": {"name": "r²SCAN", "program": "The DFT code and BoltzTraP2 26.3.1", "known_error": "In our tests on 28 metals, its plasma frequencies missed the measured ones by 13% in the median and were mostly too high, most of all in the magnets Fe and FeSn, at 1.7 and 2.6 times the measured."}, "notes": ["BoltzTraP2 interpolated the bands from 132 irreducible k-points. The sums over the Fermi surface are at 300 K, without spin–orbit coupling. The plasma frequency is Drude's, unscreened. All electrons are taken to have one mean free path λ, which isn't calculated. Correlations that make electrons heavier are left out."], "structure": {"cell": {"a": 3.295, "c": 14.65}, "sites": [["Zr", "1a", 0, 0, 0], ["Zr", "2g", 0, 0, 0.2358], ["Zr", "2h", 0.5, 0.5, 0.3796], ["Zn", "1b", 0, 0, 0.5], ["Zn", "2h", 0.5, 0.5, 0.116]], "relaxed_in": "r²SCAN", "starting_structure": "a calculated one from the Alexandria database"}, "values": {"plasma_frequency_eV": 3.27, "rms_fermi_velocity_1e5_m_per_s": 3.25, "resistivity_times_mean_free_path_1e-16_ohm_m2": 16.1, "lowest_plasma_frequency_eV": 1.97, "highest_plasma_frequency_eV": 3.75, "resistivity_times_mean_free_path_along_best_axis_1e-16_ohm_m2": 12.7, "resistivity_times_mean_free_path_along_worst_axis_1e-16_ohm_m2": 34.4}, "ground_state": {"method": "r²SCAN", "program": "dft", "energy_above_hull_meV_per_atom": 13, "magnetic_order": "none"}, "notes_on_the_results": {"notes": ["The plasma frequency is 3.75 eV in the ab plane and 1.97 along c, with a root mean square of 3.27. On their own k-mesh, these sums have 0.77 states per eV and atom at the Fermi level.", "The resistivity times λ is 12.7 × 10⁻¹⁶ Ω m² in the ab plane and 34.4 along c, with a harmonic mean of 16.1."]}, "run_times": {"this_property": ["r²SCAN single point with band energies, 2 runs (8 atoms, 288 k-points): 13 s (bands at 63 k-points) and 24 s (bands at 132 k-points) on 4 vCPUs (AMD EPYC).", "r²SCAN single point with band energies (8 atoms, 288 k-points, bands at 320 k-points): 27 s on 16 vCPUs (Intel Xeon).", "BoltzTraP2, band interpolation and Boltzmann transport, 2 runs (8 atoms, 6 bands): 3 s (63 irreducible k-points) and 3 s (132 irreducible k-points) on 4 vCPUs (AMD EPYC).", "Together these used 10 vCPU-minutes."]}}